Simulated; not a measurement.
{"formula": "Li2AgUCl8", "space_group": "P-1", "property": "Bader charges", "method": {"name": "r²SCAN+U (U = 1 eV on uranium), with Bader's analysis of the density", "program": "our DFT code", "known_error": "In our tests on over 100 crystals, our DFT code's and VASP's mean charges of an element differed by 0.01 e in the median, and by about 0.3 e at most, in perchlorates, where our DFT code's match a calculation with all the electrons."}, "notes": ["Sites are numbered by element in the order of the structure's list, and are given only where an element's atoms differ by 0.05 e or more.", "A Bader charge is not an oxidation state: in a salt it's usually smaller, and in an alloy it also counts how the atoms share the space.", "Our own script averages the atoms' charges, and gives any maximum of the density on a bond between two like atoms of a non-metal or metalloid to those atoms.", "The values leave out spin–orbit coupling.", "The remaining notes are on the crystal's structure and ground state.", "The ground state's moments on uranium are the spins alone, without the orbital moments that spin–orbit coupling brings. The real moments on uranium, and their order, may be quite different, or they may vanish.", "In our tests on UO₂, CeO₂ and CeF₃, the gap in r²SCAN+U was about 1 to 3 eV too narrow (against the measured gaps in Chen and Kaltsoyannis, J. Phys. Chem. C 126, 11426, 2022; Lukens et al., Chemical Science, 2023; and Itoh et al., Journal of Luminescence, 2009).", "With spin–orbit coupling a gap in r²SCAN+U is usually too narrow, so it needn't be nearer the real one than the gap without.", "r²SCAN+U can choose the wrong magnetic order, or give one to a crystal that really has none."], "caution": "The crystal's structure or ground state is in some doubt; see the notes after the results.", "values": {"mean_charges_e": {"Li": 0.91, "Ag": 0.62, "U": 2.54, "Cl": -0.62}, "charges_of_unlike_sites_e": {"Cl1": -0.51, "Cl2": -0.62, "Cl3": -0.75, "Cl4": -0.59}, "mean_basin_volumes_Å3": {"Li": 3.8, "Ag": 22.8, "U": 17.4, "Cl": 34.4}}, "structure": {"cell": {"a": 6.388, "b": 6.735, "c": 8.694, "alpha": 70.02, "beta": 86.6, "gamma": 71.88}, "sites": [["Li", "2i", 0.4396, 0.3639, 0.1661], ["Ag", "1a", 0, 0, 0], ["U", "1b", 0, 0, 0.5], ["Cl", "2i", 0.0868, 0.223, 0.6515], ["Cl", "2i", 0.1043, 0.248, 0.2272], ["Cl", "2i", 0.3762, 0.7458, 0.045], ["Cl", "2i", 0.3957, 0.7432, 0.5584]], "relaxed_in": "r²SCAN+U (U = 1 eV on uranium)", "starting_structure": "a calculated one from the Alexandria database"}, "ground_state": {"method": "r²SCAN+U", "program": "our DFT code", "energy_above_hull_meV_per_atom": 45, "magnetic_order": "ferromagnetic", "kind_of_order_is_decided_in_this_method": false}, "notes_on_the_results": {"notes": ["The basins leave out 3% of the cell, where the density is under 0.001 electrons per bohr³.", "The remaining notes are on the crystal's structure and ground state.", "The magnetic order is undecided, since the lowest states are too close to rank with confidence."]}, "run_times": {"this_property": ["Our DFT code, r²SCAN+U single point with Bader charges (12 atoms, 144 k-points, spin-polarised): 69 s on 16 vCPUs (Intel Xeon)."]}}